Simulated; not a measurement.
{"formula": "Sc2ZrInB", "space_group": "P4/mmm", "property": "Bader charges", "method": {"name": "r²SCAN, with Bader's analysis of the density", "program": "our DFT code", "known_error": "In our tests on over 100 crystals, our DFT code's and VASP's mean charges of an element differed by 0.01 e in the median, and by about 0.3 e at most, in perchlorates, where our DFT code's match a calculation with all the electrons."}, "notes": ["A Bader charge is not an oxidation state: in a salt it's usually smaller, and in an alloy it also counts how the atoms share the space.", "Our own script averages the atoms' charges, and gives any maximum of the density on a bond between two like atoms of a non-metal or metalloid to those atoms.", "Electrons between the atoms, as in an electride, count as an atom's unless the density has a maximum there."], "values": {"mean_charges_e": {"Sc": 1.51, "Zr": 1.35, "In": -1.96, "B": -2.41}, "mean_basin_volumes_Å3": {"Sc": 12.2, "Zr": 17.5, "In": 39.3, "B": 19.9}}, "structure": {"cell": {"a": 4.641, "c": 4.695}, "sites": [["Sc", "2e", 0, 0.5, 0.5], ["Zr", "1a", 0, 0, 0], ["In", "1c", 0.5, 0.5, 0], ["B", "1b", 0, 0, 0.5]], "relaxed_in": "r²SCAN", "starting_structure": "a calculated one from the Alexandria database"}, "ground_state": {"method": "r²SCAN", "program": "our DFT code", "energy_above_hull_meV_per_atom": 75, "magnetic_order": "none"}, "run_times": {"this_property": ["Our DFT code, r²SCAN single point with Bader charges (5 atoms, 864 k-points): 9 s on 4 vCPUs (AMD EPYC)."]}}